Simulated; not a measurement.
{"formula": "V3Ir2Pt3", "space_group": "Immm", "property": "relaxed structure and formation energy", "method": {"name": "r²SCAN", "program": "dft", "known_error": "On magnetic metals in our tests, it missed measured formation enthalpies by 0.08 eV per atom and volumes by 2% on average. Its competing phases and elements may have used any of our builds. Put on one zero, their energies agreed within 0.13 meV per atom in nine of ten, but about one magnetic run in fifty ended in another state."}, "notes": ["A learned potential took the relaxation's first steps, and DFT finished it. No distortion of lower symmetry was looked for, except any that an order of spins or orbitals brings, so the crystal may be unstable against one.", "The values with spin–orbit coupling rest on a further run, with no atom moved and the spins started along c. All the others leave it out.", "The hull is built from a list of measured and predicted phases of these elements, in the same method. Most of those were relaxed by a learned potential and then loosely by DFT, which in a few left the potential's cell as it was.", "In our tests the cohesive energies of 22 transition metals missed by 0.4 eV per atom on average, and a compound carries its elements' errors in proportion.", "The states at the Fermi level are averaged over about 0.1 eV.", "A label such as V1 counts that element's sites, in the structure's order.", "The formation energy is relative to bcc V, fcc Ir and fcc Pt.", "Our list of phases has no other structure of this formula, so none was compared.", "r²SCAN can give a metal moments that are too large, or that the real one lacks, and can choose the wrong order.", "r²SCAN's large moments on V made several metals' volumes over 5% too large in our tests."], "structure": {"cell": {"a": 3.832, "b": 3.879, "c": 15.385}, "sites": [["V", "2a", 0, 0, 0], ["V", "4j", 0.5, 0, 0.3635], ["Ir", "4i", 0, 0, 0.2524], ["Pt", "2c", 0.5, 0.5, 0], ["Pt", "4j", 0.5, 0, 0.1211]], "relaxed_in": "r²SCAN", "before_relaxation": {"source": "a calculated one from the Alexandria database", "space_group": "Immm", "cell": {"a": 3.859, "b": 3.903, "c": 15.34}, "sites": [["V", "2a", 0, 0, 0], ["V", "4j", 0.5, 0, 0.3671], ["Ir", "4i", 0, 0, 0.254], ["Pt", "2c", 0.5, 0.5, 0], ["Pt", "4j", 0.5, 0, 0.1205]]}}, "values": {"formation_energy_eV_per_atom": -0.561, "energy_above_hull_meV_per_atom": 60, "cohesive_energy_eV_per_atom": 6.22, "band_gap_eV": 0.0, "states_at_fermi_level_per_eV_per_atom": 0.63, "unenhanced_sommerfeld_coefficient_mJ_per_K2_per_mol_of_atoms": 1.48, "density_g_per_cm3": 16.3, "volume_Å3_per_atom": 14.29, "magnetic_order": "ferrimagnetic", "kind_of_order_is_decided_in_this_method": true, "net_moment_μB_per_formula_unit": 0.63, "formation_energy_with_spin_orbit_eV_per_atom": -0.554, "band_gap_with_spin_orbit_eV": 0.0, "states_at_fermi_level_with_spin_orbit_per_eV_per_atom": 0.65, "dimensions_of_bonding": 3, "is_polar": false, "nearest_neighbours_Å": {"V–Ir": 2.57, "V–Pt": 2.67, "Pt–Pt": 2.69}, "neighbours": {"V1": "8 Pt (4 at 2.67 and 4 at 2.73 Å) and 4 V at 2.86 Å [cuboctahedron]", "V2": "4 Ir (2 at 2.57 and 2 at 2.63 Å), 6 Pt (4 at 2.74 and 2 at 2.84 Å) and 2 V at 2.86 Å [cuboctahedron]", "Ir": "4 V (2 at 2.57 and 2 at 2.63 Å), 4 Ir at 2.73 Å and 4 Pt (2 at 2.75 and 2 at 2.78 Å) [cuboctahedron]", "Pt1": "4 Pt at 2.69 Å and 8 V (4 at 2.73 and 4 at 2.84 Å) [cuboctahedron]", "Pt2": "6 V (2 at 2.67 and 4 at 2.74 Å), 2 Pt at 2.69 Å and 4 Ir (2 at 2.75 and 2 at 2.78 Å) [cuboctahedron]"}, "lowest_mixture_of_other_formulas": [{"formula": "VPt", "space_group": "Pmma", "share_of_atoms": 0.417, "formation_energy_eV_per_atom": -0.678, "structure_is_from": "the Materials Project"}, {"formula": "VIr3", "space_group": "P6_3/mmc", "share_of_atoms": 0.333, "formation_energy_eV_per_atom": -0.554, "structure_is_from": "the Materials Project"}, {"formula": "VPt2", "space_group": "Immm", "share_of_atoms": 0.25, "formation_energy_eV_per_atom": -0.615, "structure_is_from": "the Materials Project"}], "energy_above_that_mixture_meV_per_atom": 60}, "notes_on_the_results": {"notes": ["The VIr₃ in the mixture lies 19 meV per atom below a measured form, which is in space group Pm-3m (COD 1538096)."]}, "run_times": {"relaxation_and_ground_state": ["The learned potential PET-OMat, first guess at the structure, which DFT may not use (8 atoms): 12 s on 4 vCPUs (AMD EPYC).", "r²SCAN single point, 6 runs (8 atoms): from 9 s (320 k-points, light settings) to 26 s (400 k-points, spin-polarised, light settings) on 4 vCPUs (AMD EPYC), summing to 1.8 min.", "r²SCAN single point, 7 runs (spin-polarised): from 17 s (16 atoms, 200 k-points, light settings) to 56 s (16 atoms, 400 k-points) on 16 vCPUs (AMD EPYC), summing to 3.1 min.", "r²SCAN relaxation, 3 runs (spin-polarised): from 20 s (8 atoms, 320 k-points, 6 steps) to 2.0 min (16 atoms, 192 k-points, 10 steps) on 16 vCPUs (AMD EPYC), summing to 2.9 min.", "r²SCAN single point (8 atoms, 320 k-points, spin-polarised, light settings): 5.0 min on 4 vCPUs (AMD EPYC).", "r²SCAN single point with band energies (16 atoms, 400 k-points, bands at 272 k-points, spin-polarised): 87 s on 16 vCPUs (AMD EPYC).", "r²SCAN single point with density of states (16 atoms, 108 k-points, 864-point k-mesh for the density of states, spin-polarised): 53 s on 16 vCPUs (AMD EPYC).", "r²SCAN+SOC single point with density of states (16 atoms, 108 k-points, 864-point k-mesh for the density of states): 2.6 min on 16 vCPUs (AMD EPYC).", "Together these used 3.4 vCPU-hours."]}}